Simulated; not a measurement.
{"formula": "Rb2LiYbCl6", "space_group": "Fm-3m", "property": "magnetic ground state among collinear orders", "method": {"name": "r²SCAN+rVV10", "program": "dft", "known_error": "On compounds of Ce, Yb and the actinides in our tests, it told rightly whether a magnet has a net moment or is an antiferromagnet in 29 of 41, and gave moments to 30 of 43 that have no magnetic order. Its competing phases and elements may have used any of our builds. Put on one zero, their energies agreed within 0.13 meV per atom in nine of ten, but about one magnetic run in fifty ended in another state."}, "notes": ["The moments are spins alone, and a site's is that within a sphere whose radius is about 0.4 of its atom's shortest bond.", "The values with spin–orbit coupling rest on a further run, with no atom moved and the spins started along c. All the others leave it out.", "r²SCAN binds trivalent Yb too weakly, by about 0.6 eV for each Yb atom beyond its usual error, and divalent YbCl₂ by 0.4, in our tests against measurement. It also puts Yb's filled 4f levels too high, which narrows the gap of a compound of divalent Yb or closes it.", "Beside the open 4f shell of trivalent Ce, Eu or Yb, the gap in r²SCAN+rVV10 usually opens at the 4f levels, and was 4 to 8 times too narrow in our tests on five oxides."], "caution": "Some of these results are doubtful; see the notes after them.", "structure": {"cell": {"a": 10.176}, "sites": [["Rb", "8c", 0.25, 0.25, 0.25], ["Li", "4a", 0, 0, 0], ["Yb", "4b", 0.5, 0.5, 0.5], ["Cl", "24e", 0.2474, 0, 0]], "relaxed_in": "r²SCAN+rVV10", "starting_structure": "a calculated one from the Alexandria database"}, "values": {"magnetic_order": "antiferromagnetic", "kind_of_order_is_decided_in_this_method": false, "net_moment_μB_per_formula_unit": 0.0, "site_moments_μB": {"Yb": [0.89, -0.89]}, "with_spin_orbit": {"sizes_of_spin_moments_μB": {"Yb": 0.81}}, "without_it_on_the_same_k_points": {"sizes_of_spin_moments_μB": {"Yb": 0.89}}, "list_of_orders_from_another_structure_or_filling": [{"order": "the ground state's order (spins opposed in 2/3 of the Yb–Yb pairs at 7.17 Å)", "energy_meV_per_magnetic_atom": -0.7}, {"order": "spins opposed in 1/3 of the Yb–Yb pairs at 7.17 Å", "energy_meV_per_magnetic_atom": -0.4}, {"order": "parallel spins", "energy_meV_per_magnetic_atom": 0}, {"order": "spins opposed in all of the Yb–Yb pairs at 7.17 Å", "energy_meV_per_magnetic_atom": 239}]}, "ground_state": {"method": "r²SCAN+rVV10", "program": "dft", "energy_above_hull_meV_per_atom": 0}, "notes_on_the_results": {"notes": ["By their coarse meshes of k-points, the list's energies can be several meV off.", "The runs in the list of orders had another structure, spin state or filling of the orbitals than the ground state, so their energies don't measure the coupling of its spins.", "The magnetic order is undecided, since the lowest states are too close to rank with confidence. One of them has a net moment of 1.0 μB per formula unit, and the values are for another. Spins are opposed in 2/3 of the Yb–Yb pairs at 7.20 Å and in none at 10.18 Å. The spins form alternating (100) layers, 5.1 Å apart. With its spins parallel, the net moment is 1.00 μB per formula unit, which counts the spin outside the spheres too.", "This is the lowest state found from 12 collinear starts. The list's distances and energies, per Yb, are from rougher runs with fewer k-points, on one structure close to the final one. With the two compared states relaxed and with the full k-points, this state lies 0.6 meV per Yb below parallel spins. In the rougher runs, an opposed order at −0.7 meV per Yb has a gap in r²SCAN+rVV10 that is 0.06 eV wider than parallel spins'. In the list, the state at +239 is a metal.", "Parallel spins gain 358 meV per Yb on leaving the crystal's symmetry, under which the electrons share a degenerate level's orbitals equally. That comes from filling some of those orbitals rather than others, together with the distortion, and mostly from the filling if the atoms hardly move. The comparison of the orders allows for it.", "Spin–orbit coupling, which the search of orders leaves out, splits an f shell's levels by itself, so the real crystal may gain nothing by distorting.", "A distortion to a lower symmetry strains the crystal by up to 0.6%, which is averaged out in the structure that is given."]}}